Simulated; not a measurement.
{"formula": "LiWSbO6", "space_group": "Pbcn", "property": "orbital make-up of the electronic states", "method": {"name": "r²SCAN, with Löwdin's projections of the states", "program": "our DFT code", "known_error": "In our tests on 61 crystals, our DFT code and VASP agreed within 0.05 eV on a centre and 1 point on a share nine times in ten, but another choice of orbitals often changes a share by 10 to 60% of itself, and typically moves a centre by 0.1 eV, or by 0.3 for an early metal's d and 0.7 for a metal's p."}, "notes": ["Our DFT code projects the states on free atoms' orbitals, made orthogonal by Löwdin's method, and our own script averages over energy, so counts and shares are approximate.", "A shell's centre is the mean energy of the middle 80% of its filled states, over all its element's atoms, and its marks are the means around their 10% and 90% points. Its count includes its share of the bonds, so a formally empty shell has one too.", "What a shell has below the lowest energy that is counted, as in the 2s bands of N, O and F, is left out, so its count can be short.", "Energies are from the valence-band top, and states are counted down to −12 eV, or −17 for Sb 5s. A shell may have gaps between its marks, so its centre is a mean and needn't be a level. Weight in a distant band can pull a mark far out, and the centre too.", "The shares of the highest filled and the lowest empty state are means over any states that are degenerate with them. Those within 0.3 eV can differ, since a flatter band nearby can outweigh that state.", "The rest of the states lies in shells that aren't named, such as most elements' outer s, or in no orbital, as between the atoms. Most metals' empty p shells aren't projected on, so their neighbours' counts and shares take in part of that weight.", "These states are calculated without spin–orbit coupling, which would split Sb 5p and W 5d.", "The remaining notes are on the crystal's structure and ground state.", "In a wide-gap oxide of Ti, V, Nb, Ta, Mo or W, the gap in r²SCAN is typically 0 to 15% below the measured edge of absorption, by our tests."], "values": {"filled_shells": {"W 5d": {"electrons_per_atom": 3.1, "centre_eV": -3.51, "lower_mark_eV": -5.1, "upper_mark_eV": -2.0}, "Sb 5s": {"electrons_per_atom": 0.7, "centre_eV": -8.2, "lower_mark_eV": -9.5, "upper_mark_eV": -5.1}, "Sb 5p": {"electrons_per_atom": 1.0, "centre_eV": -4.88, "lower_mark_eV": -6.6, "upper_mark_eV": -2.4}, "O 2p": {"electrons_per_atom": 4.9, "centre_eV": -2.27, "lower_mark_eV": -5.2, "upper_mark_eV": -0.4}}, "shares_within_0.3_eV_of_the_valence_band_top_percent": {"O 2p": 97, "W 5d": 1, "the rest": 1}, "shares_within_0.3_eV_of_the_conduction_band_bottom_percent": {"Sb 5s": 38, "O 2p": 33, "W 5d": 6, "Sb 5p": 1, "the rest": 22}, "shares_of_the_highest_filled_state_percent": {"O 2p": 97, "W 5d": 2, "the rest": 1}, "shares_of_the_lowest_empty_state_percent": {"Sb 5s": 38, "O 2p": 31, "W 5d": 5, "Sb 5p": 1, "the rest": 25}}, "structure": {"cell": {"a": 4.683, "b": 17.485, "c": 4.992}, "sites": [["Li", "4c", 0, 0.0492, 0.25], ["W", "4c", 0, 0.3987, 0.25], ["Sb", "4c", 0, 0.7184, 0.25], ["O", "8d", 0.2047, 0.3646, 0.5584], ["O", "8d", 0.2431, 0.2933, 0.0777], ["O", "8d", 0.2475, 0.0415, 0.6047]], "relaxed_in": "r²SCAN", "starting_structure": "a calculated one from the Materials Project"}, "ground_state": {"method": "r²SCAN", "program": "our DFT code", "energy_above_hull_meV_per_atom": 0, "magnetic_order": "none"}, "run_times": {"this_property": ["Our DFT code, r²SCAN single point with density of states (36 atoms, 90 k-points, 528-point k-mesh for the density of states): 56 s on 16 vCPUs (AMD EPYC)."]}}